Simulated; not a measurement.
{"formula": "CaY4Te5", "space_group": "I4/m", "property": "band gap", "method": {"name": "HSE06, without phonons or spin–orbit coupling", "program": "dft", "known_error": "In our tests HSE06 closed several narrow gaps, of up to 0.3 eV, and an optical one of 0.75 eV. A zero can also be false where the real crystal has a lower symmetry."}, "notes": ["The calculation keeps the crystal's symmetry, so it could miss a gap that needs orbitals or charges to order, or atoms to pair."], "values": {"band_gap_eV": 0.0, "band_gap_with_spin_orbit_eV": null}, "structure": {"cell": {"a": 9.751, "c": 6.16}, "sites": [["Ca", "2a", 0, 0, 0], ["Y", "8h", 0.1998, 0.3982, 0], ["Te", "2b", 0, 0, 0.5], ["Te", "8h", 0.0991, 0.699, 0]], "relaxed_in": "r²SCAN+rVV10", "starting_structure": "a calculated one from the Alexandria database"}, "ground_state": {"method": "r²SCAN+rVV10", "program": "dft", "energy_above_hull_meV_per_atom": 36, "band_gap_eV": 0.0, "band_gap_with_spin_orbit_eV": 0.0, "magnetic_order": "none"}, "notes_on_the_results": {"notes": ["HSE06 with spin–orbit coupling wasn't run, since so plain a metal would have no gap with it either."]}, "run_times": {"this_property": ["HSE06 single point with band energies (10 atoms, 81 k-points, bands at 7 k-points): 48 s on 16 vCPUs (AMD EPYC)."]}}